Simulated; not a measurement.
{"material": "Na₀.₅Ag₀.₅TaO₃/NaTaO₃ on SrTiO₃(001)", "family": "junctions of perovskite oxides", "design": {"substrate": "SrTiO3", "face": "001", "first": "Na0.5Ag0.5TaO3", "second": "NaTaO3"}, "junction": "Na₀.₅Ag₀.₅TaO₃/NaTaO₃ on SrTiO₃(001)", "structure": "perovskite", "substrate": "SrTiO₃", "face": "(001)", "method": {"program": "dft", "version": "0.2.0 for most permittivities and relaxations of superlattices", "settings": "PAW at 520 eV. Each layer is relaxed in r²SCAN as a strained bulk crystal. Its band edges are those of a dielectric-dependent hybrid, which is PBE0 with its share of exact exchange set once to the inverse of the layer's electronic permittivity in r²SCAN. r²SCAN adds the shifts from a finer k-mesh and from spin–orbit coupling. The potentials at the atoms of an r²SCAN superlattice line up the two layers, whose middles are held while the interfaces relax, and the barriers are the mean of its two interfaces'."}, "check_against_measurements": {"summary": "The barrier for holes was compared with five measured junctions (Schafranek et al., 2011; Treske et al., 2015; Baniecki et al., 2017; Kim et al., 2019; Hoffmann et al., 2026), which are too few for a verdict. Two of the five are photoemission values that their authors think 0.3 and 0.4 eV too small, and two more junctions were left out since laboratories disagree. Its mean error was 0.58 eV in a value, more than the measured values' mean size of 0.34 eV, and 0.43 eV in a change between two junctions, which beats predicting no change (0.73 eV) only through one of the five. Two barriers calculated as 1.1 eV were measured as 0.16 and 0.30 eV, and one calculated as −0.54 eV as 0.15 eV. HSE06, which hadn't been chosen beforehand, did better on the same five, with 0.37 eV in a value and 0.16 eV in a change. The barrier for electrons did worse than predicting no change, with a mean error of 1.2 eV on six junctions, whose values were derived from valence offsets and gaps, or from tunnelling fits that their authors call underestimates (Kim et al., 2017 and 2019; Cho et al., 2021). Alloys and the gaps are unchecked.", "properties": {"barrier for holes": {"bar": "missed, with too few cases, an error in a change of 0.43 eV, against a bar of 0.35 and 0.73 for predicting no change, and an error in a value of 0.58 eV, against a bar of 0.17", "least_change_taken_as_resolved": "0.75 eV"}}, "failed": {"barrier for electrons": "an error in a change of 0.83 eV, against a bar of 0.13 and 0.27 for predicting no change"}}, "warnings": "An alloy is one small ordered cell, the interfaces are undoped, and the atoms don't vibrate. Whether a layer could be grown, or would relax its strain, separate or take another structure, is untested. Each bulk layer keeps a centre of inversion, so a ferroelectric is calculated unpolarised. The superlattice's free planes can polarise. In five junctions with a titanate, barring their moves in the plane changed the r²SCAN line-up by up to 0.05 eV. Relaxed in the DFT code's r²SCAN, eleven alloys' lattice constants lay from 0.1% below to 0.8% above the interpolated ones, so an alloy's strains can be out by that much. Two B cations in equal amounts are in rock-salt order, whose gap may be far from a random alloy's. The layers share an AO plane at one interface and a BO₂ plane at the other, and the barriers are the mean of the two. Those planes leave no charge even where the cations' valences differ, so any electron gas is left out.", "definitions": "The barrier for electrons is the second layer's conduction edge less the first's, and that for holes is the first's valence edge less the second's. Of the four methods, the last is the result, and the only one that the check against measurements speaks of. The substrate only sets the lattice in the plane. Strain is positive under tension, against a lattice that in an alloy is interpolated linearly between calculated ones.", "barriers_from_the_first_layer_into_the_second_eV": {"r²SCAN": {"electrons": 0.087, "holes": 0.72}, "HSE06": {"electrons": 0.088, "holes": 0.601}, "dielectric-dependent hybrid": {"electrons": 0.153, "holes": 0.771}, "that hybrid with spin–orbit coupling": {"electrons": 0.116, "holes": 0.858}}, "calculated_alignment": "straddling (type I)", "layers": [{"material": "Na₀.₅Ag₀.₅TaO₃", "is_an_ordered_model_of_an_alloy": true, "strains_along_the_cell_vectors_in_the_plane_percent": [0.04, 0.04], "principal_strains_in_the_plane_percent": [0.04, 0.04], "strain_along_the_growth_percent": 0.35, "mean_bonds_A": {"Ta–O": 1.986}, "mean_B_O_B_angles_degrees": {"in the plane": 159.3, "across the plane": 161.4}, "electronic_permittivity_r2scan": 5.35, "share_of_exact_exchange": 0.187, "orbitals_of_the_edges_r2scan": {"valence": {"O 2p": 0.423, "Ag 4d": 0.575}, "conduction": {"Ta 5d": 1.0}}, "gap_eV": {"r²SCAN": 2.359, "HSE06": 3.459, "dielectric-dependent hybrid": 3.628, "that hybrid with spin–orbit coupling": 3.477}, "structure_before_relaxing_A": {"symbols": ["O", "O", "O", "O", "O", "O", "O", "O", "O", "O", "O", "O", "Ta", "Ta", "Ta", "Ta", "Na", "Ag", "Na", "Ag"], "cell": [[5.524, 0.0, 0.0], [0.0, 5.524, 0.0], [0.0, 0.0, 7.808303]], "positions": [[1.2429, 1.5191, -0.19519], [4.0049, 1.2429, 0.19519], [1.5191, 4.2811, -0.19519], [4.2811, 4.0049, 0.19519], [0.276225, 0.0, 1.952076], [2.485775, 2.762, 1.952076], [1.2429, 1.5191, 4.099341], [4.0049, 1.2429, 3.708962], [1.5191, 4.2811, 4.099341], [4.2811, 4.0049, 3.708962], [-0.276225, 0.0, 5.856227], [3.038225, 2.762, 5.856227], [0.0, 0.0, 0.0], [2.762, 2.762, 0.0], [0.0, 0.0, 3.904152], [2.762, 2.762, 3.904152], [2.762, 0.0, 1.952076], [0.0, 2.762, 1.952076], [2.762, 0.0, 5.856227], [0.0, 2.762, 5.856227]]}, "structure_after_relaxing_A": {"symbols": ["O", "O", "O", "O", "O", "O", "O", "O", "O", "O", "O", "O", "Ta", "Ta", "Ta", "Ta", "Na", "Ag", "Na", "Ag"], "cell": [[5.524, 0.0, 0.0], [0.0, 5.524, 0.0], [0.0, 0.0, 7.837487]], "positions": [[1.211786, 1.550191, 7.515585], [3.923108, 1.16115, 0.003491], [1.600892, 4.36285, 7.833996], [4.312214, 3.973809, 0.321902], [0.201642, 0.250763, 1.959372], [2.507447, 2.566287, 1.959372], [1.211786, 1.550191, 4.240646], [3.923108, 1.16115, 3.915252], [1.600892, 4.36285, 3.922235], [4.312214, 3.973809, 3.596841], [5.322358, -0.250763, 5.878115], [3.016553, 2.957713, 5.878115], [0.0, 0.0, -0.0], [2.762, 2.762, -0.0], [0.0, 0.0, 3.918744], [2.762, 2.762, 3.918744], [2.782066, -0.020359, 1.959372], [0.03468, 2.725692, 1.959372], [2.741934, 0.020359, 5.878115], [-0.03468, 2.798308, 5.878115]]}}, {"material": "NaTaO₃", "is_an_ordered_model_of_an_alloy": false, "strains_along_the_cell_vectors_in_the_plane_percent": [0.62, 0.62], "principal_strains_in_the_plane_percent": [0.62, 0.62], "strain_along_the_growth_percent": -0.06, "mean_bonds_A": {"Ta–O": 1.984}, "mean_B_O_B_angles_degrees": {"in the plane": 158.7, "across the plane": 157.6}, "electronic_permittivity_r2scan": 4.75, "share_of_exact_exchange": 0.211, "orbitals_of_the_edges_r2scan": {"valence": {"O 2p": 0.993}, "conduction": {"O 2p": 0.014, "Ta 5d": 0.986}}, "gap_eV": {"r²SCAN": 3.165, "HSE06": 4.148, "dielectric-dependent hybrid": 4.553, "that hybrid with spin–orbit coupling": 4.452}, "structure_before_relaxing_A": {"symbols": ["O", "O", "O", "O", "O", "O", "O", "O", "O", "O", "O", "O", "Ta", "Ta", "Ta", "Ta", "Na", "Na", "Na", "Na"], "cell": [[5.524, 0.0, 0.0], [0.0, 5.524, 0.0], [0.0, 0.0, 7.736289]], "positions": [[1.2429, 1.5191, -0.193383], [4.0049, 1.2429, 0.193383], [1.5191, 4.2811, -0.193383], [4.2811, 4.0049, 0.193383], [0.276234, 0.0, 1.934072], [2.485766, 2.762, 1.934072], [1.2429, 1.5191, 4.061527], [4.0049, 1.2429, 3.674761], [1.5191, 4.2811, 4.061527], [4.2811, 4.0049, 3.674761], [-0.276234, 0.0, 5.802216], [3.038234, 2.762, 5.802216], [0.0, 0.0, 0.0], [2.762, 2.762, 0.0], [0.0, 0.0, 3.868144], [2.762, 2.762, 3.868144], [2.762, 0.0, 1.934072], [0.0, 2.762, 1.934072], [2.762, 0.0, 5.802216], [0.0, 2.762, 5.802216]]}, "structure_after_relaxing_A": {"symbols": ["O", "O", "O", "O", "O", "O", "O", "O", "O", "O", "O", "O", "Ta", "Ta", "Ta", "Ta", "Na", "Na", "Na", "Na"], "cell": [[5.524, 0.0, 0.0], [0.0, 5.524, 0.0], [0.0, 0.0, 7.760217]], "positions": [[1.204579, 1.555827, 7.489258], [3.966579, 1.206173, 0.270959], [1.557421, 4.317827, 7.489258], [4.319421, 3.968173, 0.270959], [0.378922, 0.065236, 1.940054], [2.383078, 2.827236, 1.940054], [1.204579, 1.555827, 4.151068], [3.966579, 1.206173, 3.609149], [1.557421, 4.317827, 4.151068], [4.319421, 3.968173, 3.609149], [5.145078, -0.065236, 5.820163], [3.140922, 2.696764, 5.820163], [0.0, 0.0, 0.0], [2.762, 2.762, 0.0], [0.0, 0.0, 3.880108], [2.762, 2.762, 3.880108], [2.784828, -0.115817, 1.940054], [-0.022828, 2.646183, 1.940054], [2.739172, 0.115817, 5.820163], [0.022828, 2.877817, 5.820163]]}}], "superlattice": {"thicknesses_A": {"Na₀.₅Ag₀.₅TaO₃": 21.6, "NaTaO₃": 25.2}, "atoms_held": [1, 3, 6, 8, 11, 14, 17, 20, 23, 26, 29, 31, 34, 36, 39, 42, 45, 48, 51, 53, 56, 59, 63, 66, 70, 73, 76, 79, 82, 85, 89, 92, 95, 98, 102, 105, 108, 111, 115, 118], "structure_before_relaxing_A": {"symbols": ["O", "O", "O", "O", "O", "O", "O", "O", "O", "O", "O", "O", "O", "O", "O", "O", "O", "O", "O", "O", "O", "O", "O", "O", "O", "O", "O", "O", "O", "O", "O", "O", "O", "Ta", "Ta", "Ta", "Ta", "Ta", "Ta", "Ta", "Ta", "Ta", "Ta", "Ta", "Na", "Na", "Na", "Ag", "Ag", "Ag", "Na", "Na", "Ag", "Ag", "Ag", "O", "O", "O", "O", "O", "O", "O", "O", "O", "O", "O", "O", "O", "O", "O", "O", "O", "O", "O", "O", "O", "O", "O", "O", "O", "O", "O", "O", "O", "O", "O", "O", "O", "O", "O", "O", "O", "O", "O", "Ta", "Ta", "Ta", "Ta", "Ta", "Ta", "Ta", "Ta", "Ta", "Ta", "Ta", "Ta", "Ta", "Na", "Na", "Na", "Na", "Na", "Na", "Na", "Na", "Na", "Na", "Na", "Na", "Na"], "cell": [[5.524, 0.0, 0.0], [0.0, 5.524, 0.0], [0.0, 0.0, 46.773794]], "positions": [[1.211786, 1.550191, 46.451892], [1.211786, 1.550191, 7.515585], [1.211786, 1.550191, 15.353072], [3.923108, 1.16115, 7.840978], [3.923108, 1.16115, 15.678465], [1.600892, 4.36285, 46.770303], [1.600892, 4.36285, 7.833996], [1.600892, 4.36285, 15.671483], [4.312214, 3.973809, 8.159389], [4.312214, 3.973809, 15.996876], [0.201642, 0.250763, 1.959372], [0.201642, 0.250763, 9.796859], [0.201642, 0.250763, 17.634346], [2.507447, 2.566287, 1.959372], [2.507447, 2.566287, 9.796859], [2.507447, 2.566287, 17.634346], [1.211786, 1.550191, 4.240646], [1.211786, 1.550191, 12.078133], [1.211786, 1.550191, 19.91562], [3.923108, 1.16115, 3.915252], [3.923108, 1.16115, 11.752739], [3.923108, 1.16115, 19.590226], [1.600892, 4.36285, 3.922235], [1.600892, 4.36285, 11.759722], [1.600892, 4.36285, 19.597209], [4.312214, 3.973809, 3.596841], [4.312214, 3.973809, 11.434328], [4.312214, 3.973809, 19.271815], [5.322358, 5.273237, 5.878115], [5.322358, 5.273237, 13.715602], [3.016553, 2.957713, 5.878115], [3.016553, 2.957713, 13.715602], [3.016553, 2.957713, 21.553089], [0.0, 0.0, -0.0], [0.0, 0.0, 7.837487], [0.0, 0.0, 15.674974], [2.762, 2.762, 7.837487], [2.762, 2.762, 15.674974], [0.0, 0.0, 3.918744], [0.0, 0.0, 11.756231], [0.0, 0.0, 19.593718], [2.762, 2.762, 3.918744], [2.762, 2.762, 11.756231], [2.762, 2.762, 19.593718], [2.782066, 5.503641, 1.959372], [2.782066, 5.503641, 9.796859], [2.782066, 5.503641, 17.634346], [0.03468, 2.725692, 1.959372], [0.03468, 2.725692, 9.796859], [0.03468, 2.725692, 17.634346], [2.741934, 0.020359, 5.878115], [2.741934, 0.020359, 13.715602], [5.48932, 2.798308, 5.878115], [5.48932, 2.798308, 13.715602], [5.48932, 2.798308, 21.553089], [1.204579, 1.555827, 23.222185], [1.204579, 1.555827, 30.982402], [1.204579, 1.555827, 38.742619], [3.966579, 1.206173, 23.764103], [3.966579, 1.206173, 31.52432], [3.966579, 1.206173, 39.284537], [3.966579, 1.206173, 0.270959], [1.557421, 4.317827, 23.222185], [1.557421, 4.317827, 30.982402], [1.557421, 4.317827, 38.742619], [4.319421, 3.968173, 23.764103], [4.319421, 3.968173, 31.52432], [4.319421, 3.968173, 39.284537], [4.319421, 3.968173, 0.270959], [0.378922, 0.065236, 25.433198], [0.378922, 0.065236, 33.193415], [0.378922, 0.065236, 40.953632], [2.383078, 2.827236, 25.433198], [2.383078, 2.827236, 33.193415], [2.383078, 2.827236, 40.953632], [1.204579, 1.555827, 27.644212], [1.204579, 1.555827, 35.404429], [1.204579, 1.555827, 43.164646], [3.966579, 1.206173, 27.102293], [3.966579, 1.206173, 34.86251], [3.966579, 1.206173, 42.622727], [1.557421, 4.317827, 27.644212], [1.557421, 4.317827, 35.404429], [1.557421, 4.317827, 43.164646], [4.319421, 3.968173, 27.102293], [4.319421, 3.968173, 34.86251], [4.319421, 3.968173, 42.622727], [5.145078, 5.458764, 21.55309], [5.145078, 5.458764, 29.313307], [5.145078, 5.458764, 37.073524], [5.145078, 5.458764, 44.833741], [3.140922, 2.696764, 29.313307], [3.140922, 2.696764, 37.073524], [3.140922, 2.696764, 44.833741], [0.0, 0.0, 23.493144], [0.0, 0.0, 31.253361], [0.0, 0.0, 39.013578], [2.762, 2.762, 23.493144], [2.762, 2.762, 31.253361], [2.762, 2.762, 39.013578], [2.762, 2.762, 0.0], [0.0, 0.0, 27.373252], [0.0, 0.0, 35.133469], [0.0, 0.0, 42.893686], [2.762, 2.762, 27.373252], [2.762, 2.762, 35.133469], [2.762, 2.762, 42.893686], [2.784828, 5.408183, 25.433198], [2.784828, 5.408183, 33.193415], [2.784828, 5.408183, 40.953632], [5.501172, 2.646183, 25.433198], [5.501172, 2.646183, 33.193415], [5.501172, 2.646183, 40.953632], [2.739172, 0.115817, 21.55309], [2.739172, 0.115817, 29.313307], [2.739172, 0.115817, 37.073524], [2.739172, 0.115817, 44.833741], [0.022828, 2.877817, 29.313307], [0.022828, 2.877817, 37.073524], [0.022828, 2.877817, 44.833741]]}, "structure_after_relaxing_A": {"symbols": ["O", "O", "O", "O", "O", "O", "O", "O", "O", "O", "O", "O", "O", "O", "O", "O", "O", "O", "O", "O", "O", "O", "O", "O", "O", "O", "O", "O", "O", "O", "O", "O", "O", "Ta", "Ta", "Ta", "Ta", "Ta", "Ta", "Ta", "Ta", "Ta", "Ta", "Ta", "Na", "Na", "Na", "Ag", "Ag", "Ag", "Na", "Na", "Ag", "Ag", "Ag", "O", "O", "O", "O", "O", "O", "O", "O", "O", "O", "O", "O", "O", "O", "O", "O", "O", "O", "O", "O", "O", "O", "O", "O", "O", "O", "O", "O", "O", "O", "O", "O", "O", "O", "O", "O", "O", "O", "O", "Ta", "Ta", "Ta", "Ta", "Ta", "Ta", "Ta", "Ta", "Ta", "Ta", "Ta", "Ta", "Ta", "Na", "Na", "Na", "Na", "Na", "Na", "Na", "Na", "Na", "Na", "Na", "Na", "Na"], "cell": [[5.524, 0.0, 0.0], [0.0, 5.524, 0.0], [0.0, 0.0, 46.773794]], "positions": [[1.191979, 1.545296, 46.445911], [1.211786, 1.550191, 7.515585], [1.217516, 1.555902, 15.351071], [3.923108, 1.16115, 7.840978], [3.939054, 1.178174, 15.708497], [1.557116, 4.313035, 46.593067], [1.600892, 4.36285, 7.833996], [1.61556, 4.378217, 15.636338], [4.312214, 3.973809, 8.159389], [4.316604, 3.981992, 15.997721], [0.29281, 0.168149, 1.959593], [0.201642, 0.250763, 9.796859], [0.254492, 0.214863, 17.632361], [2.453543, 2.668863, 1.963946], [2.507447, 2.566287, 9.796859], [2.470512, 2.628236, 17.628148], [1.223404, 1.5557, 4.23363], [1.211786, 1.550191, 12.078133], [1.211812, 1.541769, 19.906968], [3.945588, 1.18278, 3.847517], [3.923108, 1.16115, 11.752739], [3.916123, 1.157287, 19.48101], [1.617925, 4.378102, 3.9979], [1.600892, 4.36285, 11.759722], [1.582024, 4.34531, 19.68623], [4.319405, 3.984361, 3.600448], [4.312214, 3.973809, 11.434328], [4.302047, 3.976833, 19.274549], [5.301897, 5.294504, 5.877231], [5.322358, 5.273237, 13.715602], [3.036702, 2.930555, 5.880523], [3.016553, 2.957713, 13.715602], [3.084286, 2.839913, 21.541188], [-0.008535, 0.06531, -0.001225], [0.0, 0.0, 7.837487], [0.00208, -0.015439, 15.677702], [2.762, 2.762, 7.837487], [2.750487, 2.758073, 15.669226], [0.006134, -4.9e-05, 3.917059], [0.0, 0.0, 11.756231], [-0.003407, -0.003059, 19.589489], [2.757428, 2.776057, 3.920865], [2.762, 2.762, 11.756231], [2.764704, 2.74815, 19.586291], [2.768107, 5.497807, 1.986858], [2.782066, 5.503641, 9.796859], [2.774024, 5.475028, 17.622455], [0.020539, 2.720657, 1.955672], [0.03468, 2.725692, 9.796859], [0.016464, 2.708251, 17.63363], [2.751286, 0.037175, 5.884744], [2.741934, 0.020359, 13.715602], [5.495614, 2.804301, 5.876835], [5.48932, 2.798308, 13.715602], [5.508925, 2.808127, 21.549514], [1.205865, 1.580947, 23.227818], [1.204579, 1.555827, 30.982402], [1.204264, 1.5538, 38.738927], [3.97023, 1.214964, 23.698494], [3.966579, 1.206173, 31.52432], [3.963921, 1.20177, 39.279041], [3.900487, 1.137037, 0.162728], [1.621854, 4.385882, 23.324263], [1.557421, 4.317827, 30.982402], [1.556413, 4.314908, 38.750451], [4.331704, 3.982917, 23.830579], [4.319421, 3.968173, 31.52432], [4.320137, 3.965247, 39.284054], [4.321672, 3.943099, 0.275012], [0.360232, 0.126872, 25.438873], [0.378922, 0.065236, 33.193415], [0.37006, 0.072052, 40.954626], [2.394559, 2.797289, 25.435742], [2.383078, 2.827236, 33.193415], [2.388951, 2.803756, 40.95423], [1.195217, 1.569211, 27.661032], [1.204579, 1.555827, 35.404429], [1.196205, 1.560771, 43.173165], [3.955645, 1.20107, 27.12029], [3.966579, 1.206173, 34.86251], [3.955689, 1.190155, 42.6598], [1.565684, 4.330891, 27.622208], [1.557421, 4.317827, 35.404429], [1.571263, 4.325663, 43.141527], [4.326151, 3.965801, 27.098339], [4.319421, 3.968173, 34.86251], [4.331536, 3.952978, 42.61027], [5.21722, 5.373674, 21.544757], [5.147512, 5.456552, 29.314615], [5.145078, 5.458764, 37.073524], [5.174431, 5.391831, 44.834877], [3.141021, 2.710795, 29.314984], [3.140922, 2.696764, 37.073524], [3.123187, 2.737978, 44.83802], [0.010961, -0.063421, 23.502818], [0.0, 0.0, 31.253361], [-0.00147, 0.009259, 39.0131], [2.75311, 2.725528, 23.498865], [2.762, 2.762, 31.253361], [2.765366, 2.768932, 39.012875], [2.774551, 2.798772, 0.00384], [-0.002567, -0.025256, 27.373987], [0.0, 0.0, 35.133469], [0.005008, 0.027915, 42.897661], [2.752502, 2.733653, 27.377983], [2.762, 2.762, 35.133469], [2.774422, 2.792585, 42.892368], [2.785692, 5.383634, 25.423701], [2.784828, 5.408183, 33.193415], [2.780726, 5.431174, 40.959125], [5.497273, 2.596488, 25.447141], [5.501172, 2.646183, 33.193415], [5.515183, 2.665711, 40.94782], [2.758156, 0.036211, 21.517287], [2.740766, 0.100817, 29.311593], [2.739172, 0.115817, 37.073524], [2.741831, 0.138642, 44.849355], [0.015039, 2.866732, 29.320952], [0.022828, 2.877817, 37.073524], [0.027118, 2.92677, 44.8262]]}}, "run_times": ["r²SCAN relaxation of a strained layer in the DFT code, 4 runs (20 atoms): 19 to 55 s each on 16 vCPUs (AMD EPYC).", "r²SCAN bands and permittivity of a strained layer in the DFT code, 2 runs (20 atoms): 45 to 63 s each on 16 vCPUs (AMD EPYC).", "r²SCAN, HSE06, dielectric-dependent hybrid and spin–orbit levels of a strained layer in the DFT code, 2 runs (20 atoms): 99 to 133 s each on 16 vCPUs (AMD EPYC).", "r²SCAN relaxation of the superlattice (120 atoms): 423 s on 16 vCPUs (Intel Xeon)."]}